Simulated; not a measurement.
{"material": "Pm-3m HfIr₃(100) on Pnma ZrPtGe(100)", "family": "joints between two conductors", "design": {"substrate": "ZrPtGe", "film": "HfIr3", "fit": 1}, "method": "One abrupt interface between two stoichiometric slabs in vacuum, at 0 K, with the film strained to the substrate. Indices are on the axes of each space group's standard setting. Each crystal was relaxed beforehand in r²SCAN+rVV10 in VASP. The learned potential PET-MAD ranked its faces and endings, and with D3 chose the arrangement, and but for magnetic metals and some other magnets set the film's thinning and inner displacements and each slab's far face, which DFT holds as they are. r²SCAN+rVV10 in our DFT code (PAW, 480 eV, dipole correction) relaxed up to 6 Å on each side of the interface, and the same atoms of each slab alone, for up to three pairs of endings. The values are those of the pair with the highest work of separation less the cost of its two cuts, which is the potential's less what the bare slabs gain in DFT.", "check_against_measurements": {"summary": "The works were compared with published values for 30 pairs. The 6 pairs of solid elements, whose values rest on estimated surface energies, were 0.27 J/m² off (root mean square), but the 24 of a metal on a carbide, nitride or boride, mostly measured as liquid drops and then raised by 28% (the median by which the solid metals' calculated surface energies exceed their liquids' measured surface tensions), were 1.3 J/m² too high on average, and their differences hardly beat predicting none (1.15 against 1.26 J/m²). The work functions of 41 faces, nearly all of elements, were 0.31 eV off, and 0.11 eV too low on average. Works between other compounds, and the distance, are unchecked. About a fifth of the library was added after this comparison: most of its magnets, ordered alloys and semimetals, every crystal of over 24 atoms, and those with Pr, Nd or a noble gas.", "properties": {"work of separation": {"bar": "missed, with an error in a change of 1.18 J/m², against a bar of 0.45 and 1.44 for predicting no change", "least_change_taken_as_resolved": "1.45 J/m²"}, "contact potential": {"bar": "missed, with an error in a change of 0.41 eV, against a bar of 0.30 and 0.82 for predicting no change", "least_change_taken_as_resolved": "0.45 eV"}}}, "warnings": ["Nothing tests how far the two crystals would react in time, or whether this interface could be grown. Other faces, endings or oxygen contents can give very different values."], "substrate": {"formula": "ZrPtGe", "space_group": "Pnma", "lattice_lengths_A": [6.677, 3.977, 7.685], "face": "(100)", "cells_in_the_ending": 1, "outer_planes_before_relaxing": "Zr, Zr at 0.4 Å, Pt at 1.1 Å, Ge₂ at 1.9 Å", "on_the_relaxed_bare_face": "each element's outermost atom lies at a depth of 0.0 Å for Zr, 0.9 Å for Pt and 1.4 Å for Ge", "bare_work_function_eV": 3.66}, "film": {"formula": "HfIr3", "space_group": "Pm-3m", "lattice_lengths_A": [3.926, 3.926, 3.926], "face": "(100)", "cells_in_the_ending": 1, "outer_planes_before_relaxing": "Ir₂, HfIr at 2.0 Å", "on_the_relaxed_bare_face": "each element's outermost atom lies at a depth of 0.0 Å for Ir and 1.9 Å for Hf", "note": "The lattice lengths are the unstrained crystal's, and the bare levels the strained film's.", "bare_work_function_eV": 5.18}, "fit": "2 cells of HfIr₃(100) on 1 of ZrPtGe(100), with [010] along [010], in 30.6 Å² and 48 atoms; the film is strained by +1.3% and −2.1% in the plane and +0.5% along its normal", "values": {"work_of_separation_J_per_m2": 5.47, "shortest_distance_across_A": 2.49, "contact_potential_eV": 1.52}, "standard_errors": {}, "definitions": {"work_of_separation_J_per_m2": "The energy to part the interface into two relaxed slabs, with the film still strained.", "shortest_distance_across_A": "The shortest distance between an atom of the substrate and one of the film.", "contact_potential_eV": "The film's work function less the substrate's, on the bare faces that join."}, "search": ["the learned potential PET-MAD, with D3's dispersion, relaxed 48 placings of 6 pairs of endings, and has a work of separation of 5.70 J/m² for this one", "ZrPtGe ends, before relaxing and in one cell of its face, in Zr, Zr at 0.4 Å, Pt at 1.1 Å, Ge₂ at 1.9 Å", "HfIr₃ ends, before relaxing and in one cell of its face, in Ir₂, HfIr at 2.0 Å"], "other_endings": ["in the same DFT with HfIr₃ ending in HfIr, Ir₂ at 2.0 Å, which ranks 1.18 J/m² behind: contact potential +1.25 eV and work of separation 4.27 J/m², with a bare work function of 4.91 eV for HfIr₃ and Ir–Zr nearest across (its joined cell's furthest atom, of Pt, moved 0.88 Å)", "in the same DFT with ZrPtGe ending in Zr, Pt at 0.8 Å, Ge₂ at 1.5 Å, Pt at 2.2 Å, which ranks 1.44 J/m² behind: contact potential +2.04 eV and work of separation 4.12 J/m², with a bare work function of 3.14 eV for ZrPtGe and Ir–Zr nearest across (its joined cell's furthest atom, of Zr, moved 0.29 Å)"], "bonding": "shortest distance across 2.49 Å (Ir–Zr, the film's atom first); contacts within 1.17 times their covalent radii and 0.7 Å of both atoms' shortest: Ir–Zr 22.9 per nm² at 2.49–2.84 Å, Ir–Pt 13.1 per nm² at 2.81–3.07 Å", "structure": {"cell_A": [[3.977, 0.0, 0.0], [0.0, 7.685, 0.0], [0.0, 0.0, 38.4]], "symbols": "Pt Ge Ge Pt Zr Zr Pt Ge Ge Pt Zr Zr Pt Ge Ge Pt Zr Zr Pt Ge Ge Pt Zr Zr Hf Ir Ir Ir Hf Ir Ir Ir Hf Ir Ir Ir Hf Ir Ir Ir Hf Ir Ir Ir Hf Ir Ir Ir", "substrate_atoms": 24, "positions_from_the_learned_potential_A": [[0.99, 4.28, 7.48], [2.99, 2.73, 7.35], [0.99, 6.88, 7.65], [2.98, 0.49, 8.56], [2.99, 5.32, 9.12], [0.99, 2.36, 9.46], [1.0, 7.16, 10.36], [2.98, 0.92, 11.03], [0.99, 4.74, 11.09], [2.98, 3.33, 11.73], [2.98, 6.28, 12.52], [0.99, 1.4, 12.89], [0.99, 4.34, 13.67], [2.98, 2.93, 14.33], [0.99, 6.73, 14.43], [2.98, 0.48, 14.99], [2.98, 5.21, 15.94], [1.0, 2.43, 16.18], [1.0, 7.1, 17.0], [2.98, 1.02, 17.5], [0.99, 4.62, 17.89], [2.98, 3.53, 19.09], [2.98, 6.49, 19.21], [0.99, 1.43, 19.37], [0.99, 1.34, 31.05], [2.98, 7.1, 31.04], [0.99, 7.1, 29.11], [2.98, 1.34, 29.12], [0.99, 1.34, 27.1], [2.98, 7.11, 27.14], [0.99, 7.12, 25.15], [2.98, 1.34, 25.15], [0.99, 1.36, 23.14], [2.98, 7.11, 23.15], [0.99, 7.09, 21.15], [2.98, 1.35, 21.15], [0.99, 5.18, 31.05], [2.98, 3.26, 31.04], [0.99, 3.26, 29.11], [2.98, 5.19, 29.12], [0.99, 5.19, 27.1], [2.98, 3.26, 27.14], [0.99, 3.25, 25.16], [2.98, 5.18, 25.16], [0.99, 5.18, 23.24], [2.98, 3.22, 23.18], [0.99, 3.37, 21.17], [2.98, 5.15, 21.34]], "relaxed_positions_A": [[0.99, 4.28, 7.48], [2.99, 2.73, 7.35], [0.99, 6.88, 7.65], [2.98, 0.49, 8.56], [2.99, 5.32, 9.12], [0.99, 2.36, 9.46], [1.0, 7.16, 10.36], [2.98, 0.92, 11.03], [0.99, 4.74, 11.09], [2.98, 3.33, 11.73], [2.98, 6.28, 12.52], [0.99, 1.4, 12.89], [0.99, 4.34, 13.67], [2.98, 2.93, 14.33], [0.99, 6.72, 14.44], [2.98, 0.47, 14.99], [2.98, 5.23, 15.93], [0.99, 2.41, 16.17], [0.99, 7.06, 17.06], [2.98, 1.04, 17.53], [0.99, 4.6, 17.85], [2.98, 3.55, 19.03], [2.98, 6.49, 19.24], [0.99, 1.42, 19.41], [1.0, 1.35, 31.06], [2.98, 7.11, 31.05], [1.0, 7.11, 29.12], [2.98, 1.35, 29.14], [0.99, 1.35, 27.11], [2.98, 7.11, 27.15], [0.99, 7.12, 25.16], [2.98, 1.35, 25.17], [0.99, 1.37, 23.18], [2.98, 7.11, 23.15], [0.99, 7.11, 21.16], [2.98, 1.37, 21.19], [1.0, 5.19, 31.06], [2.98, 3.27, 31.05], [1.0, 3.27, 29.12], [2.98, 5.19, 29.14], [0.99, 5.19, 27.11], [2.98, 3.27, 27.15], [0.99, 3.26, 25.18], [2.98, 5.19, 25.19], [0.99, 5.19, 23.27], [2.98, 3.25, 23.2], [0.99, 3.39, 21.16], [2.98, 5.14, 21.34]], "largest_force_eV_per_A": 0.02}, "run_times": ["structure search with the learned potential PET-MAD and D3 (48 atoms): 101 s on 16 vCPUs (AMD EPYC).", "r²SCAN+rVV10 relaxation of a slab in our DFT code, 6 runs (24 to 48 atoms): 55 to 248 s each on 16 vCPUs (Intel Xeon).", "r²SCAN+rVV10 single point of a slab in our DFT code, 7 runs (24 to 48 atoms): 22 to 195 s each on 16 vCPUs (AMD EPYC, Intel Xeon).", "r²SCAN+rVV10 relaxation of a slab in our DFT code (24 atoms): 85 s on 16 vCPUs (Intel Xeon)."]}